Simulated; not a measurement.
{"formula": "HgSnSe", "space_group": "P3m1", "property": "lattice thermal conductivity", "of": {"temperature_K": 600}, "method": {"name": "the phonons' Boltzmann equation with three-phonon, four-phonon and isotope scattering but none by electrons, and wave-like tunnelling between branches, on forces from r²SCAN+rVV10", "program": "The DFT code, phono3py 4.13 and FourPhonon 1.3, with our own scripts for the force constants", "known_error": "In our tests near 300 K, some in PBEsol, crystals that were too anharmonic for this method or had imaginary modes came out at 0.3 to 4 times the measured value."}, "notes": ["The crystal is taken as perfectly ordered, and any mixing of its elements on one kind of site, as in a solid solution, would usually lower the conductivity, and greatly if their masses differ widely.", "The supercells' electrons are smeared by 0.2 eV, which weakens any anomaly that comes from the Fermi surface.", "Wavevectors q are in the reciprocal axes of the conventional cell.", "The values leave out spin–orbit coupling."], "caution": "Some of these results are doubtful; see the notes after them.", "values": {"conductivity_W_per_m_K": null}, "structure": {"cell": {"a": 4.23, "c": 5.324}, "sites": [["Hg", "1a", 0, 0, 0], ["Sn", "1b", "1/3", "2/3", 0.3514], ["Se", "1c", "2/3", "1/3", 0.6195]], "relaxed_in": "r²SCAN+rVV10", "starting_structure": "a calculated one from the Alexandria database"}, "ground_state": {"method": "r²SCAN+rVV10", "program": "dft", "energy_above_hull_meV_per_atom": 82, "magnetic_order": "none"}, "notes_on_the_results": {"notes": ["The conductivity isn't settled, since in displacements as large as thermal motion's at 600 K the cubic forces are 43.0% of the harmonic ones, and we trust force constants of the lattice at rest only up to 30%. The fitted force constants give no imaginary phonon.", "Its phonons' widths are on average 17.7% of their frequencies, counting none as over 100%, where we trust this perturbation theory only up to 8%. Without four-phonon scattering, whose calculated rates are unsure once they are so high, the mean width would be 11.4%. The solution itself came to 0.46 W/(m K), as a mean over directions. That and the figures below may be far off, and count as no values. In our tests, crystals that were too anharmonic mostly came out at 0.4 to 0.9 times their measured conductivities, but CuI at 4 times. The force constants were fitted to the forces in 128 randomly displaced supercells, without the long-range forces of Born charges, which need a gap.", "By direction, the solution came to 0.50 W/(m K) in the plane of a and b, and 0.39 along c.", "In r²SCAN+rVV10 the crystal has no gap, or one of under 0.1 eV. Heat that electrons carry, which is most of a good metal's, is left out, and so is their scattering of phonons. In our test, InAs, InSb and black phosphorus, whose calculated gaps are under 0.1 eV, came within 13% of their measured conductivities. Cu, TiC and θ-TaN came within 15% of the lattice's part in published calculations that have that scattering, but W was 4 times as high. Al was about 2 to 3.5 times as high as published even without it. TiN, HfN, TaC and NbC, which were checked for their high values, were 4 to 9 times as high as published lattice parts.", "The heat capacity is 1.50 MJ/(m³ K). In displacements as large as classical thermal motion's, the cubic forces are 43% of the harmonic ones. The strongest bonds set that figure, which says little of a loosely held atom. Over all the modes, most of which carry little heat, the phonons' widths are on average 17.7% of their frequencies, and would be 11.4% without four-phonon scattering. Four-phonon collisions make 32% of the scattering of those that carry the heat.", "Half of the heat is carried by phonons below 30 cm⁻¹, and nine tenths below 122, in a spectrum that reaches 168. Half is carried by free paths of over 1.4 nm, in modes that hold 6.1% of the heat capacity. Half is carried by phonons that are faster than 1.3 km/s, and half by those that live longer than 1.5 ps. These medians follow whichever modes still carry the heat, so more scattering can raise them.", "By frequency, in steps of 20 cm⁻¹ from zero, the shares of the heat are 28, 36, 5, 5, 5, 10 and 8%, with 3% above 140. By branch, counted from the lowest at each wavevector, the first 6 carry 27, 24, 18, 2, 3 and 3%, and the other 3 together 23%.", "These are the 8 modes with the largest shares of the heat on this mesh of 5,415 wavevectors, each with its number of equivalent wavevectors, its frequency, speed and lifetime, and their joint share: branch 2 at q = (1/19, 0, 0), ×6, 7 cm⁻¹, 1.7 km/s, 20 ps, 2.0%; branch 3 at q = (1/19, 0, 0), ×6, 12 cm⁻¹, 2.7 km/s, 7.3 ps, 1.8%; branch 1 at q = (1/19, 0, 1/15), ×6, 7 cm⁻¹, 1.7 km/s, 16 ps, 1.5%; branch 1 at q = (1/19, 0, 0), ×6, 6 cm⁻¹, 1.6 km/s, 14 ps, 1.3%; branch 1 at q = (1/19, 1/19, 1/15), ×12, 10 cm⁻¹, 1.6 km/s, 8.9 ps, 1.0%; branch 3 at q = (0, 0, 1/15), ×2, 9 cm⁻¹, 2.1 km/s, 21 ps, 1.0%; branch 2 at q = (1/19, 1/19, 1/15), ×12, 13 cm⁻¹, 2.0 km/s, 4.7 ps, 0.9%; branch 2 at q = (0, 1/19, 1/15), ×6, 6 cm⁻¹, 1.0 km/s, 28 ps, 0.9%. The modes nearest Γ also stand for the longer waves that the mesh misses, so their shares, and those of the lowest frequencies, depend on the mesh. The four-phonon rates are sampled at random, so the lifetime and share of a mode that is scattered mostly that way can be far off.", "It would be 33% higher without four-phonon scattering, the same with one isotope of each element, and the same by relaxation times. Tunnelling between modes gives 37% of it, or 0.17 W/(m K), which is left out of the shares of the heat above. Our own correction for the longest sound waves, which phono3py's mesh samples poorly, gives 3% of the conductivity. In grains of 100 nm, whose walls scatter every phonon, it is 0.45 W/(m K), or 98% as much. That includes 0.17 W/(m K) of tunnelling, which was calculated again with the walls' scattering added to the modes' widths. Of the heat in those grains, tunnelling aside, half is carried below 30 cm⁻¹ and nine tenths below 122, and the lowest three branches carry 67%. With tunnelling, the conductivity within such a grain is 0.48 W/(m K) along a, 0.48 along b and 0.37 along c. Tunnelling isn't calculated again for the mean values without four-phonon scattering and with one isotope of each element, but is held at 0.17 W/(m K).", "By the fitted force constants, the lowest optical mode at Γ is 67 cm⁻¹, moving the atoms mostly perpendicular to c, with 50% of its kinetic energy on Hg, 27% on Sn and 24% on Se; and the lowest mode of the waves that double the cell, at L, is 27 cm⁻¹, with 66% of its kinetic energy on Hg, 23% on Sn and 11% on Se. Under 40 cm⁻¹ the fit can be off by tens of cm⁻¹, and can hide a weak instability. A mode can be low because its atoms are heavy, so these shares needn't show which atom is held most loosely.", "At 600 K its phonons are strongly damped. Heat then also shifts their frequencies, which is left out, and can change the value by a third or more.", "A separate calculation of its harmonic spectrum, by frozen waves, found no imaginary mode at its own wavevectors.", "The remaining notes are on the crystal's structure and ground state.", "Another structure of this formula, one from Alexandria in space group Cmme, lies 39 meV per atom below the crystal.", "The ground state's bands, in r²SCAN+rVV10, touch or overlap only slightly, and that functional can close a real gap.", "Spin–orbit coupling takes the ground state's density of states at the Fermi level from 0.13 to 0.15 per eV per atom."]}, "run_times": {"this_property": ["Drawing of randomly displaced supercells: 2 s on 4 vCPUs (AMD EPYC).", "r²SCAN+rVV10 single point, 132 runs: from 11 s (18 atoms, 36 k-points) to 47 s (30 atoms, 64 k-points) on 16 vCPUs, summing to 45 min.", "phono3py and FourPhonon, phonon Boltzmann transport with three-phonon scattering and randomly sampled four-phonon processes, after a fit of force constants to given forces (3 atoms, 5,415 three-phonon q-points): 4.4 min on 16 vCPUs (AMD EPYC).", "Together these used 13 vCPU-hours."]}}